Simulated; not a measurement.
{"formula": "ScCo", "space_group": "Pm-3m", "property": "relaxed structure and formation energy", "method": {"name": "r²SCAN", "program": "dft", "known_error": "On magnetic metals in our tests, it missed measured formation enthalpies by 0.08 eV per atom and volumes by 2% on average."}, "notes": ["A learned potential took the relaxation's first steps, and DFT finished it. No distortion of lower symmetry was looked for, except any that an order of spins or orbitals brings, so the crystal may be unstable against one.", "The hull is built from a list of measured and predicted phases of these elements, in the same method. Most of those were relaxed by a learned potential and then loosely by DFT, which in a few left the potential's cell as it was.", "In our tests the cohesive energies of 22 transition metals missed by 0.4 eV per atom on average, and a compound carries its elements' errors in proportion.", "The states at the Fermi level are averaged over about 0.1 eV.", "r²SCAN puts the magnetic metals Cr, Fe and Co too low in energy beside many of their compounds, so one that has been made can seem unstable, most of all where that element is among its competing phases. In our tests, the formation energies of CoSb, Co₂P, Zr₂Co, HfCo₂, FeGe, FeSi and Cr₃Si lay about 0.1 to 0.2 eV per atom above measured ones, but those of Pt's alloys with Cr or Fe (CrPt₃, FePt, FePt₃ and Fe₃Pt) lay about as far below.", "r²SCAN can give a metal moments that are too large, or that the real one lacks, and can choose the wrong order."], "caution": "Some of these results are doubtful; see the notes after them.", "structure": {"cell": {"a": 3.138}, "sites": [["Sc", "1a", 0, 0, 0], ["Co", "1b", 0.5, 0.5, 0.5]], "relaxed_in": "r²SCAN", "before_relaxation": {"source": "a measured one from the Crystallography Open Database", "space_group": "Pm-3m", "cell": {"a": 3.145}, "sites": [["Sc", "1a", 0, 0, 0], ["Co", "1b", 0.5, 0.5, 0.5]]}}, "values": {"formation_energy_eV_per_atom": -0.295, "energy_above_hull_meV_per_atom": 0, "cohesive_energy_eV_per_atom": 4.67, "band_gap_eV": 0.0, "states_at_fermi_level_per_eV_per_atom": 0.29, "unenhanced_sommerfeld_coefficient_mJ_per_K2_per_mol_of_atoms": 0.67, "density_g_per_cm3": 5.58, "volume_Å3_per_atom": 15.45, "magnetic_order": "antiferromagnetic", "kind_of_order_is_decided_in_this_method": true, "net_moment_μB_per_formula_unit": 0.0, "dimensions_of_bonding": 3, "is_polar": false, "nearest_neighbours_Å": {"Sc–Co": 2.72}, "neighbours": {"Sc": "8 Co at 2.72 Å and 6 Sc at 3.14 Å", "Co": "8 Sc at 2.72 Å and 6 Co at 3.14 Å"}, "lowest_mixture_of_other_formulas": [{"formula": "ScCo2", "space_group": "Fd-3m", "share_of_atoms": 0.583, "formation_energy_eV_per_atom": -0.275, "structure_is_from": "the Materials Project"}, {"formula": "Sc11Co4", "space_group": "Fm-3m", "share_of_atoms": 0.417, "formation_energy_eV_per_atom": -0.138, "structure_is_by_analogy": true}], "energy_above_that_mixture_meV_per_atom": -78}, "measured": ["Measured at an unlisted temperature: a = 3.145 Å (Transactions of the Metallurgical Society of AIME 224, 1082, 1962; COD 1523971). The relaxed volume is 0.7% smaller.", "Measured: Sommerfeld coefficient 1.48 mJ/(K²·mol of atoms) (CsCl type).", "Measured: band gap 0 eV (CsCl type, a metal, no gap).", "Measured: volume 15.55 Å³/atom (diffraction)."], "notes_on_the_results": {"notes": ["The formation energy is relative to hcp Sc (ferromagnetic in r²SCAN, unlike the real metal; the moments lower it by about 40 meV per atom) and ferromagnetic fcc Co (lower in r²SCAN than its usual form).", "Learned potentials relaxed some other structures of this formula and put them higher, and DFT didn't calculate them. The nearest is in space group Cmcm, and is estimated to lie about 160 meV per atom higher.", "The relaxed crystal is itself among the listed phases, one from the Materials Project, and the Materials Project or the COD lists a sample in its space group.", "In its magnetic order, a distortion strains the crystal by up to 1.5%, which is averaged out in the structure that is given.", "Its electrons could fill whole bands, but these overlap the next by at least 1.18 eV."]}, "run_times": {"relaxation_and_ground_state": ["r²SCAN single point, 10 runs: from 1 s (2 atoms, 2,916 k-points, light settings) to 22 s (4 atoms, 1,728 k-points, spin-polarised, light settings) on 4 vCPUs, summing to 88 s.", "r²SCAN single point (8 atoms, 864 k-points, spin-polarised, light settings): 9 s on 16 vCPUs (AMD EPYC).", "r²SCAN relaxation, 3 runs (spin-polarised): from 18 s (2 atoms, 3,456 k-points, 4 steps) to 53 s (4 atoms, 576 k-points, 5 steps) on 4 vCPUs, summing to 99 s.", "r²SCAN relaxation (4 atoms, 3,456 k-points, spin-polarised, 4 steps): 22 s on 16 vCPUs (AMD EPYC).", "r²SCAN single point with band energies (4 atoms, 3,456 k-points, bands at 306 k-points, spin-polarised): 9 s on 16 vCPUs (AMD EPYC).", "Together these used 23 vCPU-minutes."]}}